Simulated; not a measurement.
{"material": "amorphous Pb₂₄Ti₁₇Te₅₉ oxide", "family": "optical oxide films and glasses", "design": {"base": "Te", "second": "Ti", "second_percent": 17, "third": "Pb", "third_percent": 24, "fourth": null, "fourth_percent": 0}, "nominal_atomic_percent": {"O": 63.77, "Pb": 8.7, "Te": 21.38, "Ti": 6.16}, "method": "One cell of this glass, which learned potentials quenched from the melt and DFT then relaxed. One cell's values scatter about the glass's. Springs kept the hot anions from pairing. So fast a quench leaves more disorder than a real glass has, and the composition may really crystallise or unmix. VASP then calculated the cells in r²SCAN+rVV10 at one k-point, without spin. A cell counts as relaxed if no force is over 0.15 eV/Å. A learned potential proposes how the ions follow a strain or a field, and directions in which it slides are pinned. That can leave one cell's modulus a fifth too high. The moduli are Voigt's averages, an upper bound. Neighbours are counted within 1.32 times the cation's usual distance to its three nearest anions, and their means are over the cations. The mean bond length averages each kind of bond's median. The formation energy is from the elements' crystals and molecules, whose runs had their own cutoff and k-meshes, with no correction. The electrons' responses are plain r²SCAN's. The spectrum is of independent electrons on a finer mesh, with the empty bands raised by HSE06's shift. Tauc's line is fitted where α is 30,000 to 200,000 per cm, and no gap is given where it ends well below the cells' lowest transitions. The index is at 633 nm, from ε∞ in a finite field, with that spectrum's dispersion.", "check_against_measurements": {"summary": "Against measurements on dense films and bulk glasses of oxides and oxynitrides, this method's mean error, and its root-mean-square error in a change, were: density 1% low and 5% (45 cases); Young's modulus 18% low and 21% (29 cases); index 1% high and 3% (34 cases); dielectric constant κ 3% low and 37% (76 cases); Tauc gap 13% low and 23% (31 cases, and 1 with no value). Over amorphous materials of all sorts, they were 1% high and 2% for 50 bond lengths, and 1% high and 13% for 53 coordination numbers. No formation energy or thermal conductivity was compared.", "properties": {"density": {"bar": "met", "least_change_taken_as_resolved": "12%"}, "Young's modulus": {"bar": "missed, with an error in a change of 21% (23% among films), against a bar of 11% and 64% for predicting no change", "least_change_taken_as_resolved": "26%"}, "refractive index": {"bar": "missed, with an error in a change of 4.1% among films, against a bar of 3.5% and 19% for predicting no change", "least_change_taken_as_resolved": "7%"}, "dielectric constant κ": {"bar": "missed, with an error in a change of 37% (45% among films), against a bar of 15% and 90% for predicting no change", "least_change_taken_as_resolved": "57%"}, "Tauc gap": {"bar": "missed, with an error in a change of 23%, against a bar of 9% and 39% for predicting no change", "least_change_taken_as_resolved": "26%"}, "mean bond length": {"bar": "missed, with an error in a change of 2.7% among films, against a bar of 2% and 22% for predicting no change", "least_change_taken_as_resolved": "4%"}, "mean coordination number": {"bar": "missed, with an error in a change of 13% (15% among films), against a bar of 10% and 69% for predicting no change", "least_change_taken_as_resolved": "17%"}}}, "atoms_in_the_cell": {"O": 63, "Pb": 9, "Te": 21, "Ti": 6}, "density_g_per_cm3": 6.123, "youngs_modulus_gpa": 45.354, "mean_coordination": 4.889, "mean_bond_length_angstrom": 2.159, "formation_energy_ev_per_atom": -1.564, "bulk_modulus_gpa": 37.594, "shear_modulus_gpa": 17.458, "failures": [], "structure_from_the_learned_potential": {"cubic_cell_side_angstrom": 11.633, "positions_angstrom": {"O": [[10.833, 2.725, 11.33], [2.007, 8.814, 5.239], [6.407, 5.796, 11.2], [10.04, 7.489, 8.907], [8.692, 10.215, 8.484], [8.114, 5.327, 5.718], [0.585, 4.854, 7.477], [9.354, 11.596, 6.314], [3.685, 5.962, 4.962], [3.415, 10.103, 7.421], [7.346, 3.023, 0.529], [0.051, 1.812, 4.513], [0.773, 6.489, 9.851], [10.935, 8.324, 5.459], [1.611, 4.021, 4.954], [7.24, 0.946, 10.487], [8.42, 8.82, 1.786], [11.485, 10.192, 7.468], [0.897, 2.346, 1.91], [6.275, 6.238, 3.615], [5.068, 1.303, 1.114], [9.778, 0.244, 11.153], [3.906, 3.815, 6.657], [2.27, 6.597, 2.802], [2.413, 0.924, 8.197], [3.927, 4.395, 2.971], [0.731, 11.63, 10.073], [4.337, 8.266, 3.54], [8.098, 2.453, 5.309], [1.624, 9.318, 2.158], [5.139, 5.285, 8.714], [3.246, 1.944, 4.489], [4.184, 4.209, 11.511], [5.363, 8.293, 10.746], [4.6, 6.686, 1.343], [9.897, 5.204, 10.706], [8.335, 7.953, 6.569], [8.498, 7.561, 11.013], [9.695, 2.343, 1.8], [10.203, 10.856, 1.927], [11.406, 9.481, 11.315], [5.914, 8.318, 7.828], [1.673, 11.488, 5.78], [6.429, 0.842, 3.971], [9.828, 2.476, 7.599], [4.56, 1.241, 10.031], [4.189, 10.639, 4.891], [5.605, 3.414, 4.72], [10.435, 4.005, 5.54], [5.716, 10.593, 9.14], [8.366, 5.966, 1.727], [1.435, 4.517, 0.565], [2.436, 6.874, 7.586], [9.042, 4.8, 8.178], [8.597, 10.068, 4.059], [11.33, 10.584, 4.277], [9.21, 6.815, 4.045], [2.456, 7.84, 0.099], [7.688, 0.724, 1.65], [8.744, 2.824, 10.044], [3.139, 10.694, 10.688], [2.225, 2.192, 10.988], [6.725, 3.485, 7.241]], "Pb": [[7.453, 10.028, 6.623], [1.678, 0.554, 3.462], [6.751, 10.452, 2.762], [7.69, 6.889, 8.813], [3.757, 9.462, 1.11], [1.444, 6.373, 5.378], [6.283, 3.263, 10.019], [9.59, 0.889, 3.981], [1.281, 9.328, 9.466]], "Te": [[3.947, 8.818, 5.318], [9.974, 9.314, 2.974], [7.369, 7.338, 0.881], [4.66, 8.98, 9.043], [10.043, 11.432, 8.048], [5.695, 11.627, 10.882], [1.26, 7.577, 1.552], [0.363, 2.98, 5.985], [6.303, 1.892, 5.577], [2.78, 3.211, 0.881], [11.458, 11.297, 0.209], [7.918, 5.344, 3.662], [1.898, 5.469, 8.681], [10.239, 3.739, 9.335], [6.463, 2.172, 2.027], [3.333, 0.194, 6.623], [5.419, 4.949, 6.904], [4.536, 6.166, 11.158], [11.207, 3.576, 1.363], [10.53, 7.011, 10.616], [9.712, 6.866, 5.969]], "Ti": [[2.584, 0.696, 9.994], [8.9, 1.82, 0.092], [8.818, 3.662, 6.639], [3.548, 3.659, 4.677], [0.433, 9.827, 5.699], [4.236, 6.224, 3.224]]}}, "structure_relaxed_by_dft": {"cubic_cell_side_angstrom": 11.656, "positions_angstrom": {"O": [[10.855, 2.786, 11.379], [1.999, 8.814, 5.258], [6.426, 5.819, 11.225], [10.043, 7.496, 8.88], [8.701, 10.18, 8.483], [8.13, 5.326, 5.718], [0.608, 4.838, 7.462], [9.344, 11.627, 6.353], [3.69, 5.976, 4.958], [3.408, 10.121, 7.427], [7.4, 3.017, 0.528], [0.064, 1.826, 4.494], [0.759, 6.477, 9.791], [10.95, 8.338, 5.53], [1.613, 4.018, 4.955], [7.243, 0.933, 10.464], [8.459, 8.838, 1.801], [11.478, 10.25, 7.495], [0.923, 2.326, 1.892], [6.272, 6.238, 3.63], [5.124, 1.323, 1.106], [9.817, 0.277, 11.222], [3.905, 3.838, 6.673], [2.269, 6.601, 2.788], [2.411, 0.9, 8.216], [3.918, 4.404, 2.967], [0.728, 0.02, 10.131], [4.305, 8.291, 3.528], [8.095, 2.471, 5.313], [1.635, 9.305, 2.163], [5.127, 5.282, 8.736], [3.26, 1.956, 4.499], [4.224, 4.224, 11.572], [5.386, 8.319, 10.739], [4.606, 6.74, 1.329], [9.947, 5.23, 10.697], [8.327, 7.936, 6.584], [8.555, 7.572, 11.049], [9.766, 2.355, 1.826], [10.217, 10.881, 1.945], [11.428, 9.528, 11.358], [5.924, 8.35, 7.859], [1.661, 11.516, 5.809], [6.428, 0.887, 3.959], [9.821, 2.488, 7.609], [4.56, 1.225, 10.058], [4.148, 10.659, 4.88], [5.602, 3.425, 4.747], [10.464, 3.99, 5.548], [5.693, 10.614, 9.153], [8.363, 6.003, 1.742], [1.47, 4.507, 0.575], [2.458, 6.841, 7.573], [9.052, 4.809, 8.194], [8.629, 10.097, 4.062], [11.35, 10.588, 4.304], [9.199, 6.855, 4.076], [2.423, 7.834, 0.101], [7.726, 0.757, 1.664], [8.785, 2.829, 10.071], [3.14, 10.706, 10.66], [2.246, 2.208, 11.016], [6.712, 3.492, 7.248]], "Pb": [[7.443, 10.01, 6.624], [1.704, 0.529, 3.482], [6.776, 10.529, 2.767], [7.674, 6.915, 8.856], [3.813, 9.37, 1.16], [1.427, 6.383, 5.387], [6.309, 3.258, 10.047], [9.619, 0.9, 3.998], [1.299, 9.382, 9.507]], "Te": [[3.93, 8.845, 5.305], [10.001, 9.344, 2.988], [7.42, 7.386, 0.88], [4.662, 8.995, 9.067], [10.017, 11.435, 8.079], [5.714, 11.64, 10.874], [1.242, 7.583, 1.554], [0.369, 2.976, 5.972], [6.313, 1.905, 5.585], [2.811, 3.201, 0.882], [11.489, 11.33, 0.233], [7.927, 5.383, 3.678], [1.909, 5.448, 8.668], [10.244, 3.76, 9.343], [6.496, 2.198, 2.026], [3.32, 0.182, 6.65], [5.416, 4.958, 6.931], [4.561, 6.165, 11.184], [11.277, 3.579, 1.397], [10.574, 7.027, 10.572], [9.72, 6.881, 5.989]], "Ti": [[2.594, 0.697, 10.019], [8.963, 1.864, 0.123], [8.836, 3.662, 6.646], [3.557, 3.67, 4.679], [0.426, 9.843, 5.736], [4.215, 6.228, 3.219]]}}, "run_times": ["melt and quench on the learned potential PET-MAD-S 1.6 (with VASP's single points, to correct its pressure), 6 runs (97 to 99 atoms): 7,857 to 9,052 s each on 4 vCPUs (AMD EPYC).", "r²SCAN+rVV10 relaxation in VASP, 6 runs (97 to 99 atoms): 992 to 3,410 s each on 16 vCPUs (AMD EPYC).", "r²SCAN response to a field in VASP, 4 runs (97 to 99 atoms): 2,612 to 8,328 s each on 16 vCPUs (AMD EPYC).", "r²SCAN response to a field in VASP (again, by damped steps, as the Born charges had missed their sum rule), with no result, 2 runs: 6,866 to 9,809 s each on 16 vCPUs (AMD EPYC).", "r²SCAN+rVV10 force constants in VASP, 4 runs (97 to 99 atoms): 951 to 1,608 s each on 16 vCPUs (AMD EPYC).", "r²SCAN+rVV10 elastic constants in VASP, 6 runs (97 to 99 atoms): 1,485 to 1,960 s each on 16 vCPUs (AMD EPYC).", "HSE06 levels in VASP, 4 runs (97 to 99 atoms): 236 to 308 s each on 16 vCPUs (AMD EPYC).", "r²SCAN optical spectrum in VASP, 4 runs (97 to 99 atoms): 1,083 to 1,702 s each on 16 vCPUs (AMD EPYC).", "r²SCAN response to a field in VASP (again, by damped steps, as the Born charges had missed their sum rule), 2 runs (97 atoms): 4,403 to 4,549 s each on 16 vCPUs (AMD EPYC)."]}